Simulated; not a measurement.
{"formula": "La3CuSiSe7", "space_group": "P6_3", "property": "point defect", "of": {"defect": "Zr on La's site"}, "method": {"name": "HSE06 supercell at one k-point, with the atoms held where r²SCAN+rVV10 left them after a search in PBEsol, and corrected for its size", "program": "VASP 6.6.1, with our DFT code for the band gap and the permittivities, and pydefect 0.10.1 for the correction"}, "notes": ["Charges from +1 to −1 were calculated, in a supercell of 48 atoms whose images lie 10.7 Å apart. There, at one mean-value k-point, away from Γ, VASP relaxed ten defect structures with PBEsol, and then, with r²SCAN+rVV10, the best at each charge that the defect held. A relaxation stops, often at its first step in the second functional, once it is predicted to gain under 4 meV more in the first or 8 meV in the second, and that gain is counted. One that runs out of steps may have up to 50 meV left. The size correction (after Kumagai and Oba) uses a static permittivity of 14.6 to 15.7 by axis.", "VASP then ran HSE06 on four of the defect's structures and on the perfect cell, with the atoms held. Those are the states that were stable in r²SCAN or might become so, with any other spin that lay lowest in PBEsol but that neither of the two could hold, and the hybrid hasn't tested any other charge. The valence-band top is the perfect cell's highest level, moved by r²SCAN's step from its k-point to the true top, and the gap of 2.3 eV is HSE06's by our DFT code.", "Only the nearest neighbours are listed, so longer bonds may be left out.", "The remaining notes are on the crystal's structure and ground state.", "r²SCAN+rVV10 puts Cu's and Ag's filled d levels too high, so such a compound's gap is typically 0.6 to 1.1 eV too narrow, and can close."], "caution": "Some of these results are doubtful; see the notes after them.", "structure": {"cell": {"a": 10.713, "c": 6.099}, "sites": [["La", "6c", 0.1281, 0.3565, 0], ["Cu", "2a", 0, 0, 0.4748], ["Si", "2b", "1/3", "2/3", 0.5874], ["Se", "2b", "1/3", "2/3", 0.2191], ["Se", "6c", 0.0899, 0.2516, 0.4855], ["Se", "6c", 0.1079, 0.5837, 0.7292]], "relaxed_in": "r²SCAN+rVV10", "starting_structure": "a calculated one from the Materials Project"}, "values": {"host_band_gap_eV": 2.27, "stable_charges": [1, 0], "transition_levels": [{"charges": "+1/0", "above_valence_band_eV": 1.62, "below_conduction_band_eV": 0.65}]}, "ground_state": {"method": "r²SCAN+rVV10", "program": "our DFT code", "energy_above_hull_meV_per_atom": 0, "magnetic_order": "none"}, "notes_on_the_results": {"notes": ["As the Fermi level rises through the gap, the defect's charge goes from +1 to 0. (+1/0) lies 1.62 eV above the valence-band top and 0.65 eV below the conduction-band bottom. No negative state was found to be stable in the gap.", "Counting from the valence-band top, the study from r²SCAN+rVV10's energies, in the same gap, has (+1/0) at 1.64 eV.", "At a charge of +1, it has 8 Se at 2.73 to 3.22 Å and 1 Cu at 3.11 Å, where La had 8 Se at 2.98 to 3.29 Å and 1 Cu at 3.35 Å. At a charge of 0, with one unpaired electron and 88% of the atoms' spin on one Zr, it has 8 Se at 2.84 to 3.19 Å and 1 Cu at 3.29 Å, where La had 8 Se at 2.98 to 3.29 Å and 1 Cu at 3.35 Å.", "Where Zr has a partly filled d or f shell, its levels are less sure, since its structures and spins come from semilocal functionals, and a hybrid too can misplace such a shell. Much of the conduction-band bottom lies on La, whose 4f levels r²SCAN+rVV10 misplaces, so the defect's levels are less sure than usual."], "on_the_method": {"known_error": "Twenty donors' levels were 0.13 eV from measured ones on average, but the eight deeper than 0.1 eV were 0.3 off and the worst 1.2."}}, "run_times": {"this_property": ["Our DFT code, r²SCAN single point (24 atoms, 36 k-points): 43 s on 4 vCPUs (AMD EPYC).", "Our DFT code, r²SCAN single point (24 atoms, 96 k-points): 17 s on 16 vCPUs (AMD EPYC).", "Our DFT code, r²SCAN single point with band energies, 2 runs (24 atoms, 36 k-points): 35 s (bands at 37 k-points) and 36 s (bands at 27 k-points) on 16 vCPUs (AMD EPYC).", "Our DFT code, HSE06 single point with band energies (24 atoms, 36 k-points, bands at 3 k-points): 6.8 min on 32 vCPUs (AMD EPYC).", "Our DFT code, r²SCAN single point with band energies (24 atoms, 45 k-points, bands at 4 k-points): 44 s on 4 vCPUs (AMD EPYC).", "Our DFT code, r²SCAN DFPT Γ-point phonons, permittivity and Born charges with their ground state (24 atoms, 45 k-points, further k-points of its own for the field's response): 3.4 min on 16 vCPUs (AMD EPYC).", "pydefect, finite-size charge corrections, 18 runs: 2 to 3 s each on 4 vCPUs (AMD EPYC), summing to 42 s.", "Its runs, timed or not, include those on the perfect crystal, and the semilocal search for the defect's structures."]}}